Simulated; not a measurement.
{"formula": "C12H8CdI2N4O", "space_group": "P2_1", "property": "electric field gradients and quadrupole couplings", "method": {"name": "r²SCAN+rVV10", "program": "dft", "known_error": "In our tests on 74 crystals, 83 quadrupole couplings of various elements lay typically 10% from the measured ones, and within 25% four times in five, though small ones can be far off."}, "notes": ["The gradients are for atoms at rest. Vzz is the tensor's principal value of largest size. A coupling is the size of eQVzz/h, for the isotope's tabulated quadrupole moment Q (Stone, IAEA, INDC(NDS)-0833, 2021). A site's number counts its element's sites in the structure's order.", "Spin–orbit coupling is left out, which can move the gradients at and beside I. In our tests it moved some heavy elements' by next to nothing, and Bi's in Bi₂Se₃ by over half.", "Our tests had no ²H, and no ¹⁴N in a molecule. Where water or a CH₃, NH₃ or NH₄ group turns, a measured coupling is an average, and can be far smaller.", "The remaining notes are on the crystal's structure and ground state.", "The gap in r²SCAN+rVV10 is typically 20 to 30% too narrow, by our tests.", "With spin–orbit coupling a gap in r²SCAN+rVV10 is usually too narrow, so it needn't be nearer the real one than the gap without."], "caution": "Some of these results are doubtful; see the notes after them.", "values": {"sites": {"Cd": {"Vzz_1e21_V_per_m2": 4.96, "asymmetry": 0.26}, "C1": {"Vzz_1e21_V_per_m2": 3.03, "asymmetry": 0.21}, "C2": {"Vzz_1e21_V_per_m2": 3.23, "asymmetry": 0.84}, "C3": {"Vzz_1e21_V_per_m2": 2.71, "asymmetry": 0.77}, "C4": {"Vzz_1e21_V_per_m2": -3.29, "asymmetry": 0.62}, "C5": {"Vzz_1e21_V_per_m2": 3.17, "asymmetry": 0.8}, "C6": {"Vzz_1e21_V_per_m2": 3.15, "asymmetry": 0.22}, "C7": {"Vzz_1e21_V_per_m2": -3.17, "asymmetry": 0.4}, "C8": {"Vzz_1e21_V_per_m2": -1.84, "asymmetry": 0.92}, "C9": {"Vzz_1e21_V_per_m2": 3.27, "asymmetry": 0.74}, "C10": {"Vzz_1e21_V_per_m2": 3.27, "asymmetry": 0.22}, "C11": {"Vzz_1e21_V_per_m2": 3.33, "asymmetry": 0.05}, "C12": {"Vzz_1e21_V_per_m2": 4.03, "asymmetry": 0.04}, "O": {"Vzz_1e21_V_per_m2": 13.3, "asymmetry": 0.08, "isotope": "17O", "quadrupole_coupling_size_MHz": 8.21, "highest_NQR_line_MHz": 2.46}, "N1": {"Vzz_1e21_V_per_m2": -7.15, "asymmetry": 0.24, "isotope": "14N", "quadrupole_coupling_size_MHz": 3.53, "highest_NQR_line_MHz": 2.87}, "N2": {"Vzz_1e21_V_per_m2": -9.64, "asymmetry": 0.42, "isotope": "14N", "quadrupole_coupling_size_MHz": 4.76, "highest_NQR_line_MHz": 4.08}, "N3": {"Vzz_1e21_V_per_m2": -7.63, "asymmetry": 0.67, "isotope": "14N", "quadrupole_coupling_size_MHz": 3.77, "highest_NQR_line_MHz": 3.46}, "N4": {"Vzz_1e21_V_per_m2": -7.47, "asymmetry": 0.14, "isotope": "14N", "quadrupole_coupling_size_MHz": 3.69, "highest_NQR_line_MHz": 2.9}, "H1": {"Vzz_1e21_V_per_m2": 2.82, "asymmetry": 0.05, "isotope": "2H", "quadrupole_coupling_size_MHz": 0.195, "highest_NQR_line_MHz": 0.149}, "H2": {"Vzz_1e21_V_per_m2": 2.67, "asymmetry": 0.07, "isotope": "2H", "quadrupole_coupling_size_MHz": 0.185, "highest_NQR_line_MHz": 0.142}, "H3": {"Vzz_1e21_V_per_m2": 2.79, "asymmetry": 0.09, "isotope": "2H", "quadrupole_coupling_size_MHz": 0.193, "highest_NQR_line_MHz": 0.149}, "H4": {"Vzz_1e21_V_per_m2": 2.79, "asymmetry": 0.07, "isotope": "2H", "quadrupole_coupling_size_MHz": 0.192, "highest_NQR_line_MHz": 0.148}, "H5": {"Vzz_1e21_V_per_m2": 2.74, "asymmetry": 0.07, "isotope": "2H", "quadrupole_coupling_size_MHz": 0.189, "highest_NQR_line_MHz": 0.145}, "H6": {"Vzz_1e21_V_per_m2": 2.8, "asymmetry": 0.03, "isotope": "2H", "quadrupole_coupling_size_MHz": 0.193, "highest_NQR_line_MHz": 0.146}, "H7": {"Vzz_1e21_V_per_m2": 2.73, "asymmetry": 0.06, "isotope": "2H", "quadrupole_coupling_size_MHz": 0.189, "highest_NQR_line_MHz": 0.145}, "H8": {"Vzz_1e21_V_per_m2": 2.8, "asymmetry": 0.05, "isotope": "2H", "quadrupole_coupling_size_MHz": 0.194, "highest_NQR_line_MHz": 0.148}, "I1": {"Vzz_1e21_V_per_m2": 33.3, "asymmetry": 0.02, "Vzz_axis": "along its bonds to Cd and H", "isotope": "127I", "quadrupole_coupling_size_MHz": 554, "highest_NQR_line_MHz": 166}, "I2": {"Vzz_1e21_V_per_m2": 33.0, "asymmetry": 0.11, "Vzz_axis": "towards a neighbouring Cd", "isotope": "127I", "quadrupole_coupling_size_MHz": 548, "highest_NQR_line_MHz": 164}}}, "structure": {"cell": {"a": 6.912, "b": 14.027, "c": 8.768, "beta": 112}, "sites": [["Cd", "2a", 0.0517, -0.0014, 0.4938], ["C", "2a", 0.0199, 0.7558, 0.1356], ["C", "2a", 0.0524, 0.813, 0.2711], ["C", "2a", 0.086, 0.2941, 0.0207], ["C", "2a", 0.1141, 0.2358, 0.1629], ["C", "2a", 0.1225, 0.4388, 0.8915], ["C", "2a", 0.159, 0.3875, 0.0348], ["C", "2a", 0.2063, 0.1976, 0.4128], ["C", "2a", 0.3007, 0.2017, 0.5902], ["C", "2a", 0.3585, 0.1188, 0.8287], ["C", "2a", 0.4144, 0.28, 0.6736], ["C", "2a", 0.477, 0.1933, 0.9229], ["C", "2a", 0.4966, 0.7752, 0.156], ["O", "2a", 0.2244, 0.2686, 0.3169], ["N", "2a", 0.0166, 0.4031, 0.7416], ["N", "2a", 0.0388, 0.1509, 0.1645], ["N", "2a", 0.0988, 0.1265, 0.3266], ["N", "2a", 0.271, 0.1228, 0.6655], ["H", "2a", 0.0781, 0.6833, 0.1516], ["H", "2a", 0.1373, 0.7865, 0.3946], ["H", "2a", 0.1767, 0.5115, 0.8966], ["H", "2a", 0.2417, 0.4198, 0.1537], ["H", "2a", 0.3326, 0.0535, 0.8847], ["H", "2a", 0.4076, 0.8346, 0.0849], ["H", "2a", 0.4314, 0.3424, 0.6066], ["H", "2a", 0.4544, 0.6871, 0.9442], ["I", "2a", 0.2681, 0.8583, 0.7173], ["I", "2a", 0.3387, 0.5511, 0.5148]], "relaxed_in": "r²SCAN+rVV10", "starting_structure": "a measured one from the Crystallography Open Database"}, "ground_state": {"method": "r²SCAN+rVV10", "program": "dft", "energy_above_hull_meV_per_atom": 259, "magnetic_order": "none"}, "notes_on_the_results": {"notes": ["By Löwdin's projections, I1's p orbital along the axis of Vzz holds 1.76 electrons, and the two across it 1.95 each on average; I2's p orbital along the axis of Vzz holds 1.77 electrons, and the two across it 1.96 each on average. These counts move charge from anions to cations, so they compare only between sites with like neighbours, and to about 0.03 electron. In our tests an imbalance of under 0.2 electron followed the gradient poorly.", "Where the asymmetry is near 1, Vzz's sign and axis say little.", "The remaining notes are on the crystal's structure and ground state.", "The ground state's band edges weren't searched for again with spin–orbit coupling, so its gap with that may be too wide."]}, "run_times": {"this_property": ["r²SCAN+rVV10 single point with electric field gradients (56 atoms, 60 k-points): 50 s on 16 vCPUs (AMD EPYC).", "r²SCAN+rVV10 single point (56 atoms, 60 k-points): 65 s on 16 vCPUs (AMD EPYC).", "Together these used 31 vCPU-minutes."]}}